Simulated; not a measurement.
{"formula": "Cs3K2AgBi2", "space_group": "R-3m", "property": "relaxed structure and formation energy", "method": {"name": "r²SCAN+rVV10", "program": "our DFT code"}, "notes": ["A learned potential took the relaxation's first steps, and DFT finished it. No distortion of lower symmetry was looked for, except any that an order of spins or orbitals brings, so the crystal may be unstable against one.", "The values with spin–orbit coupling rest on a further run, with no atom moved. All the others leave it out. In our tests on six compounds, our DFT code and VASP differed by 0.01 eV per atom on average in the coupling's effect on the formation energy.", "The hull is built from a list of measured and predicted phases of these elements, in the same method. Most of those were relaxed by a learned potential and then loosely by DFT, which in a few left the potential's cell as it was.", "In our tests the cohesive energies of 22 transition metals missed by 0.4 eV per atom on average, and a compound carries its elements' errors in proportion.", "Without spin–orbit coupling, which lowers free atoms of Tl, Pb, Bi and Po, the cohesive energy is too high.", "A label such as Cs1 counts that element's sites, in the structure's order.", "The formation energy is relative to bcc Cs, bcc K, fcc Ag and rhombohedral Bi.", "Our list of phases has no other structure of this formula, so none was compared.", "With spin–orbit coupling a gap in r²SCAN+rVV10 is usually too narrow, so it needn't be nearer the real one than the gap without."], "caution": "Some of these results are doubtful; see the notes after them.", "structure": {"cell": {"a": 6.274, "c": 29.746}, "sites": [["Cs", "3a", 0, 0, 0], ["Cs", "6c", 0, 0, 0.1378], ["K", "6c", 0, 0, 0.2846], ["Ag", "3b", 0, 0, 0.5], ["Bi", "6c", 0, 0, 0.4074]], "relaxed_in": "r²SCAN+rVV10", "before_relaxation": {"source": "a guess, made by putting other elements into another crystal's structure, and relaxing or resizing it with learned potentials", "space_group": "R-3m", "cell": {"a": 6.312, "c": 29.914}, "sites": [["Cs", "3a", 0, 0, 0], ["Cs", "6c", 0, 0, 0.1364], ["K", "6c", 0, 0, 0.2842], ["Ag", "3b", 0, 0, 0.5], ["Bi", "6c", 0, 0, 0.4071]]}}, "values": {"formation_energy_eV_per_atom": -0.504, "energy_above_hull_meV_per_atom": 0, "cohesive_energy_eV_per_atom": 2.06, "band_gap_eV": 1.02, "gap_is_direct": false, "least_direct_gap_eV": 1.38, "density_g_per_cm3": 4.93, "volume_Å3_per_atom": 42.25, "magnetic_order": "none", "formation_energy_with_spin_orbit_eV_per_atom": -0.493, "band_gap_with_spin_orbit_eV": 0.63, "least_direct_gap_with_spin_orbit_eV": 1.02, "dimensions_of_bonding": 3, "is_polar": false, "nearest_neighbours_Å": {"Ag–Bi": 2.76, "K–Bi": 3.65, "Cs–Ag": 3.72, "Cs–K": 3.9}, "neighbours": {"Cs1": "6 K at 3.90 Å, 2 Cs at 4.10 Å and 6 Bi at 4.24 Å", "Cs2": "3 Ag at 3.72 Å, 4 Cs (3 at 4.01 and 1 at 4.10 Å), 3 Bi at 4.09 Å and 4 K (1 at 4.37 and 3 at 4.49 Å)", "K": "4 Bi (1 at 3.65 and 3 at 3.70 Å) and 7 Cs (3 at 3.90, 1 at 4.37 and 3 at 4.49 Å)", "Ag": "2 Bi at 2.76 Å (180° apart) and 6 Cs at 3.72 Å", "Bi": "1 Ag at 2.76 Å, 4 K (1 at 3.65 and 3 at 3.70 Å) and 6 Cs (3 at 4.09 and 3 at 4.24 Å)"}, "lowest_mixture_of_other_formulas": [{"formula": "Cs2AgBi", "space_group": "Cmcm", "share_of_atoms": 0.5, "formation_energy_eV_per_atom": -0.427, "structure_is_by_analogy": true}, {"formula": "CsK2Bi", "space_group": "Fm-3m", "share_of_atoms": 0.5, "formation_energy_eV_per_atom": -0.552, "structure_is_from": "the Materials Project"}], "energy_above_that_mixture_meV_per_atom": -15}, "notes_on_the_results": {"notes": ["The relaxed crystal is itself among the listed phases, one built by analogy with a form of Cs₃K₂AgSb₂.", "No moments survive from a start with parallel spins.", "The band gap is indirect, from the zone-boundary point k = (0, 0, 1.5) to Γ. The least direct gap lies at Γ. Here k is in the reciprocal axes of the conventional cell.", "At its size, the gap in r²SCAN+rVV10 is typically 20 to 40% too narrow, by our tests, and can be under half the real one."], "on_the_method": {"known_error": "On compounds with a large volume per atom in our tests, it missed measured formation enthalpies by 0.06 eV per atom and volumes by 1.7% on average. Its competing phases and elements may have used any of our builds. Put on one zero, their energies agreed within 0.13 meV per atom in nine of ten, but about one magnetic run in fifty ended in another state."}}, "run_times": {"relaxation_and_ground_state": ["The learned potential PET-MAD, first guess at the structure, which DFT may not use (8 atoms): 13 s on 4 vCPUs (AMD EPYC).", "Our DFT code, r²SCAN+rVV10 single point, 2 runs (8 atoms): 4 s (25 k-points) and 20 s (32 k-points, spin-polarised) on 4 vCPUs.", "Our DFT code, r²SCAN+rVV10 relaxation (8 atoms, 64 k-points, 6 steps): 30 s on 4 vCPUs (Intel Xeon).", "Our DFT code, r²SCAN+rVV10 relaxation (8 atoms, 108 k-points, 2 steps): 6 s on 16 vCPUs (Intel Xeon).", "Our DFT code, r²SCAN+rVV10 single point with band energies, 2 runs (8 atoms, 32 k-points): 5 s (bands at 6 k-points) and 11 s (bands at 40 k-points) on 4 vCPUs (AMD EPYC).", "Our DFT code, r²SCAN+rVV10+SOC single point with band energies, 2 runs (8 atoms, 25 k-points): 7 s (bands at 8 k-points) and 14 s (with a search for the band edges over many further k-points) on 16 vCPUs (Intel Xeon).", "Together these used 13 vCPU-minutes."]}}